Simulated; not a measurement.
{"formula": "WAlSi", "space_group": "I4mm", "property": "plasma frequency and Fermi velocity", "method": {"name": "r²SCAN", "program": "The DFT code and BoltzTraP2 26.3.1", "known_error": "In our tests on 28 metals, its plasma frequencies missed the measured ones by 13% in the median and were mostly too high, most of all in the magnets Fe and FeSn, at 1.7 and 2.6 times the measured."}, "notes": ["BoltzTraP2 interpolated the bands from 399 irreducible k-points. The sums over the Fermi surface are at 300 K, without spin–orbit coupling. The plasma frequency is Drude's, unscreened. All electrons are taken to have one mean free path λ, which isn't calculated. Correlations that make electrons heavier are left out."], "values": {"plasma_frequency_eV": 3.84, "rms_fermi_velocity_1e5_m_per_s": 4.08, "resistivity_times_mean_free_path_1e-16_ohm_m2": 14.4, "lowest_plasma_frequency_eV": 3.03, "highest_plasma_frequency_eV": 4.18, "resistivity_times_mean_free_path_along_best_axis_1e-16_ohm_m2": 12.2, "resistivity_times_mean_free_path_along_worst_axis_1e-16_ohm_m2": 23.0}, "structure": {"cell": {"a": 3.208, "c": 8.316}, "sites": [["W", "2a", 0, 0, 0], ["Al", "2a", 0, 0, 0.3234], ["Si", "2a", 0, 0, 0.6535]], "relaxed_in": "r²SCAN", "starting_structure": "a calculated one from the Alexandria database"}, "ground_state": {"method": "r²SCAN", "program": "dft", "energy_above_hull_meV_per_atom": 68, "magnetic_order": "none"}, "notes_on_the_results": {"notes": ["The plasma frequency is 4.18 eV in the ab plane and 3.03 along c, with a root mean square of 3.84. On their own k-mesh, these sums have 0.48 states per eV and atom at the Fermi level.", "The resistivity times λ is 12.2 × 10⁻¹⁶ Ω m² in the ab plane and 23.0 along c, with a harmonic mean of 14.4.", "The remaining notes are on the crystal's structure and ground state.", "The crystal lies 68 meV per atom above another structure of this formula, one built by analogy with a form of MoAlGe, in space group P3_212."]}, "run_times": {"this_property": ["r²SCAN single point with band energies, 3 runs (3 atoms, 972 k-points): from 6 s (bands at 153 k-points) to 8 s (bands at 320 k-points) on 4 vCPUs (Intel Xeon), summing to 22 s.", "BoltzTraP2, band interpolation and Boltzmann transport, 2 runs (3 atoms, 3 bands): 3 s (153 irreducible k-points) and 4 s (399 irreducible k-points) on 4 vCPUs (AMD EPYC).", "Together these used 1.9 vCPU-minutes."]}}